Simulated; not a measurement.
{"material": "amorphous SiO₂/largely crystalline HfO₂ with an oxide layer of Ge, at 10.9×10¹⁴ cations/cm²", "family": "thinner and thicker dipole layers between amorphous silica and largely crystalline hafnia", "design": {"dopant": "Ge", "codopant": null, "share": 50, "cations": 12}, "added_cations_1e14_per_cm2": {"Ge": 10.88}, "method": "Learned potentials made this structure. NEP89 quenched the two films, and PET-MAD relaxed them, and then, with every mass set to 25 u, melted the middle of the stack at 5000 K, held it at 3200 K for 4.5 ps, cooled it to 1400 K in 9 ps and then to 100 K, and relaxed it. r²SCAN at 500 eV (PAW, Γ point, dipole correction) then relaxed it for up to 12 steps, towards 0.12 eV/Å. Atoms tagged 0 stayed where the potentials put them, and those tagged 2 moved as one body. The undoped stacks' and crystalline oxides' values were calculated beforehand in the DFT code, with the same PAW files. A threshold shift is the vacuum step of a blank, which is the same stack with a layer of HfO₂, less this stack's. The blank's layer has as many cations as this one. What HSE06 adds to the blank is taken from a blank with eight. No cell was tested for whether bonds still join the silica to the hafnia.", "check_against_measurements": "At this dose the method failed its check. With La, Al and Y, mean shifts from the blank were 0.37 V off, where predicting no shift gives 0.29, though the three came out in the measured order. From the stack with no layer, which wasn't the check's zero, they were 0.20 V off. The measured values were interpolated or scaled from other doses, and the other elements and quantities are unchecked at this one. No measured shift was compared for Ge.", "limits": "There is no silicon channel, gate metal or fixed charge, and the layer was put at the interface by hand. The potentials have no explicit long-range electrostatics. PET-MAD's energies favour large dipoles more than r²SCAN's do, so it probably exaggerates differences between layers. The slab's free faces can set its gap. The melt's height is fixed by an assumed volume for each oxide, which the added thickness mostly repeats.", "note": "This is one small glass. Its step scatters from glass to glass by 0.6 to 1.2 V, depending on the layer, so only the mean of many is a prediction. A state's shares are as the DFT code divides it among the atoms, and another division would give other shares.", "zero_of_the_shifts": "The blank only adds HfO₂ to HfO₂, which should shift nothing, yet its vacuum step lies 0.41 ± 0.05 V from that of the stack with no layer, for an unknown cause. So the zero of these shifts is unsure by about that much, and those from the blank were mostly more negative than the measured ones. This layer's mean shift is negative from the blank and positive from the stack with no layer, so the calculation doesn't show which way it moves a threshold.", "threshold_shift_of_all_cells_V": {"mean": -0.323, "standard_error": 0.074, "cells": 127, "mean_from_the_stack_with_no_layer": 0.088}, "r2SCAN": {"vacuum_step_hafnia_less_silica_eV": -0.571, "slab_gap_eV": 3.387, "highest_filled_state_shares": {"O": 0.95, "Si": 0.0, "Hf": 0.05, "Ge": 0.0}, "lowest_empty_state_shares": {"O": 0.61, "Si": 0.03, "Hf": 0.07, "Ge": 0.3}, "threshold_shift_V": -1.26, "largest_force_left_eV_per_angstrom": 0.551, "dopants": {"Ge": {"effective_coordination_number": 4.07, "oxygen_bond_angstrom": 1.76, "share_of_its_oxygens_on_Si": 0.38, "share_of_its_oxygens_on_Hf": 0.32}}, "Si_O_Si_bridges": 40, "oxygens_on_one_Si": 16, "O_O_bonds": 0}, "structure_from_the_learned_potentials": {"cell_angstrom": [10.5, 10.5, 31.0], "elements": "O Si O Si O O O Si Si Si Si O O O O O O O Si O O O O O O O O Si Si O O O Si Si Si Si O O O O O Si O Si Si O O Si O O O Si Si Si O O Si O O O O O O O O O O Si Si O O Si O O O Hf Hf O O O O Hf Hf O O Hf O O O Hf Hf O Hf O O O O O O Hf Hf Hf O Hf Hf O O O O O O O O O Hf Hf Hf O O O O Hf Hf O O O Hf O O Hf O Hf Hf O Hf O O O O Hf O O O O Ge Ge Ge Ge O Ge O Ge O O O O O O O Ge O O O O Ge Ge O O O O O O Ge O O O O O Ge Ge", "tags": "000111001000100001110011001000101100001100001110000111111100111110111110122111221122221221111121112222111211111111122221222222111121212122122222111111111111111111111111111111111111", "positions_angstrom": [[5.39, 8.342, 6.055], [2.246, 3.444, 6.139], [2.34, 6.485, 8.123], [2.157, 0.094, 13.095], [7.3, 6.296, 12.011], [0.774, 7.411, 17.41], [1.194, 2.421, 5.422], [0.856, 8.887, 6.638], [8.949, 3.81, 9.526], [4.861, 2.137, 6.754], [2.404, 6.354, 6.494], [0.125, 1.775, 7.747], [7.414, 0.111, 10.515], [1.341, 10.381, 6.2], [5.27, 7.155, 8.371], [6.27, 3.005, 6.766], [5.158, 4.375, 8.614], [3.682, 3.036, 10.57], [2.855, 1.656, 10.832], [3.097, 9.433, 12.408], [3.773, 2.955, 5.847], [7.704, 4.504, 8.649], [7.744, 1.977, 12.298], [1.953, 5.766, 12.539], [3.962, 6.274, 6.125], [1.108, 8.76, 8.235], [2.63, 8.225, 10.125], [6.443, 4.4, 7.618], [5.823, 9.786, 6.669], [7.312, 9.922, 6.08], [8.311, 4.334, 13.535], [1.628, 7.661, 5.899], [3.274, 5.455, 13.402], [6.999, 1.701, 13.713], [0.986, 2.712, 8.727], [5.941, 8.342, 9.226], [6.418, 5.698, 6.626], [5.719, 9.681, 8.298], [2.657, 1.503, 12.432], [3.604, 9.741, 17.039], [4.353, 1.982, 8.305], [0.433, 1.247, 6.243], [5.031, 0.62, 6.195], [8.786, 10.09, 6.633], [7.469, 1.708, 10.719], [5.099, 8.622, 10.593], [3.582, 0.291, 10.305], [1.553, 7.498, 9.137], [9.752, 8.802, 6.37], [9.444, 0.815, 5.781], [1.853, 4.984, 5.804], [0.758, 6.625, 11.87], [8.537, 5.28, 12.245], [3.613, 9.26, 10.865], [1.507, 1.82, 9.962], [3.084, 9.652, 21.398], [7.795, 9.045, 16.7], [6.136, 2.468, 10.252], [0.121, 3.906, 9.374], [8.699, 10.322, 8.248], [7.537, 8.234, 9.501], [4.51, 5.761, 12.37], [8.058, 1.31, 14.896], [8.666, 4.403, 10.961], [9.795, 9.394, 10.426], [2.088, 3.343, 7.738], [0.666, 6.662, 10.224], [8.389, 9.631, 9.662], [4.844, 3.012, 9.456], [8.646, 2.228, 9.729], [6.16, 0.315, 13.51], [5.295, 6.881, 6.769], [7.653, 5.879, 20.774], [7.783, 0.537, 25.574], [7.455, 9.287, 23.761], [5.529, 5.834, 21.18], [7.474, 3.589, 20.39], [8.765, 7.884, 21.991], [10.224, 0.542, 25.524], [4.926, 9.293, 23.565], [4.271, 1.651, 15.693], [4.027, 2.732, 20.341], [1.092, 4.037, 24.05], [2.532, 4.036, 25.576], [4.973, 7.542, 25.523], [8.929, 5.787, 25.15], [6.335, 4.058, 21.951], [7.783, 4.037, 25.578], [2.206, 2.287, 23.762], [10.473, 2.572, 21.155], [4.879, 8.588, 18.016], [1.673, 5.726, 19.546], [7.461, 6.368, 18.859], [5.114, 9.969, 19.567], [2.533, 0.536, 25.576], [7.444, 8.747, 15.196], [1.728, 1.489, 17.025], [7.624, 1.598, 17.947], [7.455, 2.288, 23.763], [3.677, 5.786, 25.151], [3.678, 9.286, 25.15], [6.342, 4.038, 24.051], [1.361, 4.492, 17.116], [9.583, 6.186, 21.516], [8.773, 9.748, 21.822], [2.205, 9.287, 23.762], [9.568, 6.939, 19.578], [6.177, 7.56, 22.066], [5.693, 8.235, 13.199], [9.205, 4.108, 21.397], [8.546, 4.499, 18.676], [3.867, 4.48, 21.195], [5.758, 7.102, 16.845], [8.358, 7.795, 17.538], [4.934, 8.965, 21.357], [1.092, 0.537, 24.05], [8.929, 2.288, 25.152], [10.224, 4.042, 25.52], [10.178, 2.294, 23.566], [6.03, 4.863, 19.355], [7.784, 7.537, 25.575], [1.093, 7.537, 24.048], [8.928, 9.287, 25.15], [2.533, 7.536, 25.574], [10.177, 9.296, 23.564], [10.176, 5.796, 23.565], [6.996, 0.452, 19.508], [0.928, 7.195, 21.905], [8.523, 1.767, 20.631], [10.109, 8.527, 18.566], [2.205, 5.786, 23.761], [2.318, 5.839, 21.366], [6.342, 7.537, 24.05], [0.331, 0.438, 21.735], [6.342, 0.536, 24.049], [1.168, 4.137, 21.92], [7.455, 5.786, 23.764], [10.224, 7.542, 25.521], [5.908, 2.115, 20.039], [3.678, 2.286, 25.152], [4.928, 2.293, 23.567], [4.973, 4.041, 25.523], [4.974, 0.539, 25.522], [4.926, 5.796, 23.566], [6.992, 9.299, 13.615], [8.608, 1.315, 16.561], [2.96, 0.591, 16.169], [8.909, 4.024, 17.068], [9.893, 6.058, 12.472], [4.49, 6.074, 16.175], [0.763, 8.115, 12.476], [1.768, 10.473, 20.704], [3.32, 3.123, 18.598], [2.254, 0.01, 14.69], [3.322, 3.905, 13.905], [5.898, 7.513, 19.514], [3.517, 6.419, 14.722], [4.667, 4.345, 16.302], [7.337, 3.646, 16.234], [1.678, 2.957, 18.005], [6.243, 5.844, 14.603], [9.016, 5.482, 16.03], [6.757, 10.347, 21.626], [3.857, 7.124, 21.127], [1.759, 6.067, 17.854], [5.909, 6.547, 12.986], [6.565, 9.683, 17.552], [8.498, 9.133, 12.786], [3.422, 6.662, 17.528], [1.061, 9.656, 19.356], [9.104, 10.087, 16.833], [5.976, 2.93, 14.018], [4.521, 3.199, 14.979], [0.55, 0.165, 12.72], [2.401, 1.63, 20.74], [9.84, 2.587, 16.663], [8.657, 9.657, 19.794], [0.479, 2.77, 19.258], [10.09, 9.352, 12.145], [7.646, 4.881, 15.028]]}, "structure_after_r2SCAN": {"cell_angstrom": [10.5, 10.5, 31.0], "elements": "O Si O Si O O O Si Si Si Si O O O O O O O Si O O O O O O O O Si Si O O O Si Si Si Si O O O O O Si O Si Si O O Si O O O Si Si Si O O Si O O O O O O O O O O Si Si O O Si O O O Hf Hf O O O O Hf Hf O O Hf O O O Hf Hf O Hf O O O O O O Hf Hf Hf O Hf Hf O O O O O O O O O Hf Hf Hf O O O O Hf Hf O O O Hf O O Hf O Hf Hf O Hf O O O O Hf O O O O Ge Ge Ge Ge O Ge O Ge O O O O O O O Ge O O O O Ge Ge O O O O O O Ge O O O O O Ge Ge", "tags": "000111001000100001110011001000101100001100001110000111111100111110111110122111221122221221111121112222111211111111122221222222111121212122122222111111111111111111111111111111111111", "positions_angstrom": [[5.39, 8.342, 6.055], [2.246, 3.444, 6.139], [2.34, 6.485, 8.123], [2.227, 0.116, 13.094], [7.936, 6.566, 12.44], [0.536, 7.775, 17.588], [1.194, 2.421, 5.422], [0.856, 8.887, 6.638], [8.945, 3.866, 9.583], [4.861, 2.137, 6.754], [2.404, 6.354, 6.494], [0.125, 1.775, 7.747], [7.438, 0.14, 10.548], [1.341, 10.381, 6.2], [5.27, 7.155, 8.371], [6.27, 3.005, 6.766], [5.158, 4.375, 8.614], [3.683, 3.056, 10.56], [2.866, 1.672, 10.836], [3.142, 9.419, 12.432], [3.773, 2.955, 5.847], [7.704, 4.504, 8.649], [7.662, 2.059, 12.349], [2.414, 6.125, 12.365], [3.962, 6.274, 6.125], [1.108, 8.76, 8.235], [2.608, 8.254, 10.133], [6.443, 4.4, 7.618], [5.823, 9.786, 6.669], [7.312, 9.922, 6.08], [8.466, 4.272, 13.62], [1.628, 7.661, 5.899], [3.599, 5.675, 13.358], [7.003, 1.851, 13.819], [0.986, 2.712, 8.727], [5.941, 8.342, 9.226], [6.418, 5.698, 6.626], [5.719, 9.681, 8.298], [2.72, 1.532, 12.441], [3.416, 9.961, 17.127], [4.353, 1.982, 8.305], [0.433, 1.247, 6.243], [5.031, 0.62, 6.195], [8.786, 10.09, 6.633], [7.456, 1.738, 10.778], [5.092, 8.619, 10.582], [3.583, 0.298, 10.32], [1.553, 7.498, 9.137], [9.752, 8.802, 6.37], [9.444, 0.815, 5.781], [1.853, 4.984, 5.804], [0.943, 6.564, 11.868], [8.869, 5.217, 12.373], [3.62, 9.264, 10.869], [1.517, 1.831, 9.965], [2.846, 9.96, 21.531], [7.702, 9.403, 16.811], [6.132, 2.455, 10.233], [0.121, 3.906, 9.374], [8.699, 10.322, 8.248], [7.531, 8.249, 9.512], [4.978, 5.801, 12.467], [8.098, 1.526, 14.987], [8.565, 4.594, 10.946], [9.757, 9.343, 10.465], [2.088, 3.343, 7.738], [0.688, 6.667, 10.235], [8.382, 9.648, 9.676], [4.845, 3.013, 9.454], [8.675, 2.291, 9.862], [6.143, 0.464, 13.689], [5.295, 6.881, 6.769], [7.376, 6.233, 20.801], [7.547, 0.892, 25.725], [7.219, 9.642, 23.912], [5.279, 6.189, 21.346], [7.223, 3.968, 20.497], [8.456, 8.191, 22.208], [9.988, 0.896, 25.674], [4.69, 9.648, 23.716], [4.119, 1.867, 15.765], [3.866, 3.308, 20.024], [0.857, 4.392, 24.201], [2.296, 4.39, 25.727], [4.737, 7.896, 25.674], [8.693, 6.142, 25.301], [6.127, 4.429, 22.083], [7.547, 4.392, 25.729], [1.97, 2.642, 23.913], [10.154, 2.928, 21.412], [4.8, 8.976, 18.115], [1.462, 6.094, 19.716], [7.138, 6.677, 18.893], [4.978, 10.285, 19.678], [2.297, 0.891, 25.727], [7.408, 8.925, 15.329], [1.517, 1.613, 17.014], [7.441, 1.894, 18.118], [7.219, 2.643, 23.914], [3.442, 6.141, 25.302], [3.442, 9.64, 25.301], [6.107, 4.393, 24.202], [0.625, 4.796, 17.506], [9.319, 6.553, 21.648], [8.501, 10.038, 22.026], [1.969, 9.642, 23.912], [9.399, 7.361, 19.782], [5.937, 7.913, 22.209], [5.954, 8.336, 13.114], [8.932, 4.502, 21.52], [8.348, 4.929, 18.716], [3.62, 4.836, 21.242], [5.535, 7.24, 17.098], [8.143, 8.148, 17.726], [4.692, 9.322, 21.51], [0.856, 0.892, 24.201], [8.693, 2.642, 25.302], [9.988, 4.397, 25.671], [9.942, 2.649, 23.717], [5.702, 5.121, 19.467], [7.548, 7.892, 25.726], [0.857, 7.892, 24.199], [8.692, 9.642, 25.301], [2.297, 7.89, 25.725], [9.941, 9.651, 23.715], [9.94, 6.15, 23.716], [6.814, 0.843, 19.704], [0.67, 7.529, 22.055], [8.252, 2.135, 20.834], [9.899, 8.94, 18.763], [1.969, 6.14, 23.912], [2.081, 6.178, 21.548], [6.106, 7.892, 24.201], [0.339, 0.912, 21.924], [6.106, 0.891, 24.2], [0.921, 4.458, 22.07], [7.22, 6.141, 23.915], [9.988, 7.897, 25.672], [5.696, 2.497, 20.077], [3.442, 2.641, 25.303], [4.692, 2.647, 23.718], [4.737, 4.396, 25.674], [4.738, 0.893, 25.673], [4.69, 6.15, 23.717], [7.067, 9.496, 13.737], [8.424, 1.79, 16.71], [2.809, 0.783, 16.198], [9.225, 4.499, 17.272], [10.446, 5.459, 12.47], [4.332, 6.214, 16.32], [0.52, 7.941, 12.583], [1.676, 10.939, 20.779], [2.822, 3.6, 18.375], [2.261, 0.096, 14.69], [3.417, 4.137, 13.887], [5.603, 7.82, 19.646], [3.745, 6.625, 14.694], [4.737, 4.52, 16.352], [7.662, 3.739, 16.371], [1.186, 3.021, 18.049], [6.511, 6.011, 14.766], [9.087, 5.771, 16.016], [6.525, 10.701, 21.798], [3.611, 7.473, 21.349], [1.416, 6.372, 18.03], [6.326, 6.66, 13.136], [6.38, 10.016, 17.538], [8.626, 9.629, 13.017], [3.046, 6.653, 17.45], [0.847, 10.094, 19.507], [8.939, 10.473, 17.013], [6.012, 3.087, 14.178], [4.505, 3.378, 15.042], [0.678, 0.101, 12.598], [2.624, 1.914, 20.571], [9.856, 2.821, 17.039], [8.447, 10.013, 20.008], [0.298, 2.836, 19.543], [10.096, 9.341, 12.175], [7.827, 4.926, 15.099]]}, "run_times": ["melt and quench of 2 cells with the learned potential PET-MAD, 64 runs (180 atoms): 3,212 to 9,440 s each on 4 vCPUs (AMD EPYC, Intel Xeon).", "r²SCAN relaxation, 128 runs (180 atoms): 86 to 940 s each on 16 vCPUs (AMD EPYC, Intel Xeon).", "HSE06 single point, 4 runs (180 atoms): 495 to 1,134 s each on 16 vCPUs (AMD EPYC)."]}